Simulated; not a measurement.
{"formula": "Na4Sc3NpS8", "space_group": "R-3m", "property": "refractive index and optical absorption", "method": {"name": "r²SCAN by independent particles, moved to HSE06's gap, without excitons, local fields, phonons or spin–orbit coupling", "program": "dft", "known_error": "In our test on PbTe, whose gap spin–orbit coupling nearly closes, this method falsely made it a solar cell of 28% efficiency."}, "notes": ["Spin–orbit coupling, which is left out, splits a partly filled f shell, and may change the gap and this spectrum markedly.", "The onsets share the error of HSE06's gap. We have no test on such magnets, and in our tests on four magnetic dioxides of actinides HSE06 missed the measured gap by 0.3 eV on average.", "The remaining notes are on the crystal's structure and ground state.", "A partly filled 5f shell has several states in r²SCAN, and a calculation can end in one that is up to 0.1 eV per atom above the lowest, with another gap and another ranking of the magnetic orders.", "The ground state's moments on neptunium are the spins alone, without the orbital moments that spin–orbit coupling brings. The real moments on neptunium, and their order, may be quite different, or they may vanish.", "r²SCAN puts the filled 5f levels of neptunium too high and the empty ones too low, so the real gap may be much wider than r²SCAN's.", "With spin–orbit coupling a gap in r²SCAN is usually too narrow, so it needn't be nearer the real one than the gap without.", "r²SCAN can choose the wrong magnetic order, or give one to a crystal that really has none."], "caution": "Some of these results are doubtful; see the notes after them.", "values": {"refractive_index_at_long_wavelengths": 2.47, "electronic_permittivity": 6.08, "refractive_index_at_589_nm": 2.73, "refractive_index_at_589_nm_by_polarisation": {"across c": 2.92, "along c": 2.31}, "birefringence_at_long_wavelengths": 0.4, "birefringence_at_589_nm": 0.613, "abbe_number": null, "onset_of_direct_absorption_at_1_per_μm_eV": 1.44, "onset_above_band_gap_eV": 0.02, "onset_of_direct_absorption_at_10_per_μm_eV": 2.15, "direct_absorption_at_589_nm_per_μm": 7.9, "efficiency_of_an_ideal_solar_cell_0.5_μm_thick_by_direct_absorption_percent": 31.7}, "structure": {"cell": {"a": 7.701, "c": 19.728}, "sites": [["Na", "3a", 0, 0, 0], ["Na", "9e", 0.5, 0, 0], ["Sc", "9d", 0.5, 0, 0.5], ["Np", "3b", 0, 0, 0.5], ["S", "6c", 0, 0, 0.2387], ["S", "18h", 0.1585, 0.8415, 0.0927]], "relaxed_in": "r²SCAN", "starting_structure": "a calculated one from the Alexandria database"}, "ground_state": {"method": "r²SCAN", "program": "dft", "energy_above_hull_meV_per_atom": 20, "magnetic_order": "antiferromagnetic", "kind_of_order_is_decided_in_this_method": false}, "notes_on_the_results": {"notes": ["Spin–orbit coupling takes much of r²SCAN's gap, so this spectrum, which lacks it, may be far from the real one.", "Every transition is moved up by 0.87 eV, which makes the least direct gap 1.42 eV, as in HSE06. That is also its band gap. The calculated cell, of 32 atoms, is nearly 8 copies of a smaller one, whose bands it folds together, so the least direct gap here may be an indirect gap of that smaller cell.", "The transition across r²SCAN's least direct gap is weak: its Kane energy 2|p|²/m is 0.09 eV, as a mean over polarisations (0.13 across c and 0.00 along c). Several states lie at each end, and the Kane energy is summed over those at one end. The first transition at that point whose mean Kane energy is 1 eV or more lies 0.78 eV higher.", "Some polarisation reaches 1 per μm at 1.43 eV, and at 2.47 eV all of them do, a spread of 1.03 eV. By axis, it is first reached at 1.43 eV across c and 2.47 eV along c.", "Up to 8 eV, the mean ε₂, smoothed by 0.1 eV, has peaks of 4.2 at 2.3 eV, 8.1 at 4.4 eV, 7.8 at 6.2 eV and 6.2 at 7.2 eV.", "Light of 589 nm lies above the direct gap, so the index there is the real part of a complex one, which we haven't tested and which can change fast with the wavelength. The mean index doesn't rise from 656 nm to 486, where it is 2.63 and 2.02, so it has no Abbe number.", "Sunlight (AM1.5G) offers 32.1 mA/cm² above the band gap of 1.42 eV, of which a film 500 nm thick on a mirror, with no reflection at its front, absorbs 30.7. With only the radiative loss of a perfect absorber with that gap, a film's efficiency would be 31.7%. That is as uncertain as the absorption near the edge.", "The shift exceeds the gap that it corrects, so the strength of the absorption near the edge is uncertain. Where that absorption is strong, the index is uncertain too, even at long wavelengths. In a magnet one shift for all transitions is crude, and those within an ion's own shell, which colour many such crystals, are missing. With Np, spin–orbit coupling could lower the edge by anything from almost nothing to about 1.2 eV, and no value from this spectrum is corrected for that. If p, d or f levels of Np form a band edge, spin–orbit coupling mixes them, which can brighten a weak or forbidden transition, though not one that parity forbids, and can shrink the spread between polarisations. r²SCAN misplaces the f levels of Np, so the transitions from or to them are unreliable.", "The remaining notes are on the crystal's structure and ground state.", "The magnetic order is undecided, since the states that were compared may fill their orbitals differently."]}, "run_times": {"this_property": ["HSE06 single point with band energies, 2 runs (32 atoms, 16 k-points, bands at 2 k-points, spin-polarised): 5.5 to 7.7 min each on 32 vCPUs (Intel Xeon).", "PBEsol+U single point, 2 runs (32 atoms, 4 k-points, spin-polarised): 15 to 57 s each on 4 vCPUs (Intel Xeon).", "PBEsol+U search for the lowest filling of the orbitals (32 atoms, 4 k-points, spin-polarised, light settings): 70 s on 4 vCPUs (Intel Xeon).", "r²SCAN single point with independent-particle optics, 2 runs (32 atoms, 64 k-points, spin-polarised): 31 s (1 k-point for the optics, 99 empty bands) and 26 min (182 empty bands, k·p interpolation between the k-points) on 16 vCPUs.", "Together these used 14 vCPU-hours."]}}